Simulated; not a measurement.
{"series": "A dangling bond takes a halogen from a molecule (the etchant: CH₂F₂; the atom's end groups: none; the atom's bonds to the solid: 3)", "what_changes": "the surface and its site", "about": "These values are gathered from the members' own records, and the series may have further members that aren't given here. A pair of members is compared in the methods that have both. The methods disagree on it if two put it in opposite orders, each by more than any stated margin, and it's otherwise too close to tell if one is within that margin. Signs are counted likewise. A percentage is null where the mean size is within the margin. Agreement between methods doesn't show that they're right.", "quantities": [{"quantity": "the barrier from the lowest earlier minimum on the surface to the saddle, in eV", "methods_and_checks": ["Plane-wave PAW DFT on slabs in VASP 6.6.1, with no zero-point terms. A learned potential proposed the structures, r²SCAN+rVV10 converged them, and any other method is a single point on those. For five abstractions of H from silanes and germane by H or Br atoms in the gas, whose measured activation energies are 0.03 to 0.22 eV, r²SCAN+rVV10 and HSE06-D3(BJ) gave no barrier, and CCSD(T) on r²SCAN+rVV10's paths was 67% too low, so all missed our mark. These checks, and any counts of repeated searches, are from calculations in our DFT code, another code. The quickest 26 of 28 steps that were searched afresh in both codes had the same sort of outcome, though in one a search found only a part of the path. Their r²SCAN+rVV10 barriers and other energies differed by a mean 0.018 eV (under 2%), and by at most 0.05 eV but for two reaction energies (0.13 and 0.28 eV), whose searches probably found different products. The other 2 weren't compared. RPBE has no dispersion term, so can put a state that dispersion binds, as it does a large adsorbed molecule, far too high. The methods' agreement is therefore also counted without it. A value “on a cluster” is a hybrid's on the slab, corrected to the named method on a cluster that is cut from it, and so isn't independent of that hybrid's."], "members": [{"member": "4H-SiC(0001), with one H on each top Si atom; site 1; (*C)₃Si", "note": "Its own record lists a doubt.", "r²SCAN+rVV10": 0.79, "CCSD(T) on a cluster": 1.18, "HSE06-D3(BJ)": 0.99, "rev-vdW-DF2": 0.63, "RPBE": 0.85, "ωB97M-V on a cluster": 1.0}, {"member": "Ge(100)-(2×1), with one H on each dimer atom; site 1; (*Ge)₂(*GeH)Ge", "note": "Its own record lists a doubt.", "r²SCAN+rVV10": 1.22, "HSE06-D3(BJ)": 1.48, "rev-vdW-DF2": 1.06, "RPBE": 1.07, "ωB97M-V on a cluster": 1.67}, {"member": "Ge(110), with one H on each top Ge atom; site 1; (*Ge)(*GeH)₂Ge", "note": "Its own record lists a doubt.", "r²SCAN+rVV10": 1.18, "HSE06-D3(BJ)": 1.44, "rev-vdW-DF2": 1.07, "RPBE": 1.17, "ωB97M-V on a cluster": 1.59}, {"member": "Ge(111), with one H on each top Ge atom; site 1; (*Ge)₃Ge", "note": "Its own record lists a doubt.", "r²SCAN+rVV10": 1.18, "HSE06-D3(BJ)": 1.41, "rev-vdW-DF2": 1.01, "RPBE": 1.0, "ωB97M-V on a cluster": 1.58}, {"member": "Si(100)-(2×1), with one Cl on each dimer atom; site 1; (*Si)₂(*SiCl)Si", "note": "Its own record lists a doubt.", "r²SCAN+rVV10": 0.71, "HSE06-D3(BJ)": 0.95, "rev-vdW-DF2": 0.57, "RPBE": 0.77}, {"member": "Si(100)-(2×1), with one F on each dimer atom; site 1; (*Si)₂(*SiF)Si", "note": "Its own record lists a doubt.", "r²SCAN+rVV10": 0.87, "HSE06-D3(BJ)": 1.08, "rev-vdW-DF2": 0.7, "RPBE": 0.81}, {"member": "Si(100)-(2×1), with one H on each dimer atom; site 1; (*Si)₂(*SiH)Si", "note": "Its own record lists a doubt.", "r²SCAN+rVV10": 0.98, "CCSD(T) on a cluster": 1.44, "HSE06-D3(BJ)": 1.24, "rev-vdW-DF2": 0.81, "RPBE": 0.89, "ωB97M-V on a cluster": 1.3}, {"member": "Si(110), with one H on each top Si atom; site 1; (*Si)(*SiH)₂Si", "note": "Its own record lists a doubt.", "r²SCAN+rVV10": 0.93, "CCSD(T) on a cluster": 1.39, "HSE06-D3(BJ)": 1.18, "rev-vdW-DF2": 0.77, "RPBE": 0.93, "ωB97M-V on a cluster": 1.24}, {"member": "Si(111), with one H on each top Si atom; site 1; (*Si)₃Si", "note": "Its own record lists a doubt.", "r²SCAN+rVV10": 0.97, "CCSD(T) on a cluster": 1.43, "HSE06-D3(BJ)": 1.24, "rev-vdW-DF2": 0.8, "RPBE": 0.88, "ωB97M-V on a cluster": 1.29}, {"member": "Si₀.₅Ge₀.₅(100)-(2×1), with one H on each dimer atom; site 1; (*Ge)₂(*SiH)Ge", "note": "Its own record lists a doubt.", "r²SCAN+rVV10": 1.22, "HSE06-D3(BJ)": 1.46, "rev-vdW-DF2": 1.05, "RPBE": 1.02, "ωB97M-V on a cluster": 1.65}], "agreement": {"margin": 0.03, "all methods but CCSD(T) on a cluster and RPBE and ωB97M-V on a cluster": {"on_each_member's_sign": {"agree": 10, "disagree": 0}, "on_each_pair's_order": {"agree": 39, "disagree": 0, "too_close_to_tell": 6}}, "all methods": {"on_each_member's_sign": {"agree": 10, "disagree": 0}, "on_each_pair's_order": {"agree": 35, "disagree": 5, "too_close_to_tell": 5}}, "HSE06-D3(BJ) against r²SCAN+rVV10": {"on_each_member's_sign": {"agree": 10, "disagree": 0}, "on_each_pair's_order": {"agree": 41, "disagree": 0, "too_close_to_tell": 4}, "mean_difference": 0.242, "mean_absolute_difference_as_percent_of_the_mean_size": 24.1, "mean_absolute_difference_in_changes_between_members_as_percent_of_their_mean_size": 12.1}, "rev-vdW-DF2 against r²SCAN+rVV10": {"on_each_member's_sign": {"agree": 10, "disagree": 0}, "on_each_pair's_order": {"agree": 39, "disagree": 0, "too_close_to_tell": 6}, "mean_difference": -0.158, "mean_absolute_difference_as_percent_of_the_mean_size": 15.7, "mean_absolute_difference_in_changes_between_members_as_percent_of_their_mean_size": 8.5}, "RPBE against r²SCAN+rVV10": {"on_each_member's_sign": {"agree": 10, "disagree": 0}, "on_each_pair's_order": {"agree": 35, "disagree": 5, "too_close_to_tell": 5}, "mean_difference": -0.066, "mean_absolute_difference_as_percent_of_the_mean_size": 9.0, "mean_absolute_difference_in_changes_between_members_as_percent_of_their_mean_size": 50.9}, "ωB97M-V on a cluster against r²SCAN+rVV10": {"on_each_member's_sign": {"agree": 8, "disagree": 0}, "on_each_pair's_order": {"agree": 25, "disagree": 0, "too_close_to_tell": 3}, "mean_difference": 0.356, "mean_absolute_difference_as_percent_of_the_mean_size": 33.6, "mean_absolute_difference_in_changes_between_members_as_percent_of_their_mean_size": 49.7}, "CCSD(T) on a cluster against r²SCAN+rVV10": {"on_each_member's_sign": {"agree": 4, "disagree": 0}, "on_each_pair's_order": {"agree": 5, "disagree": 0, "too_close_to_tell": 1}, "mean_difference": 0.442, "mean_absolute_difference_as_percent_of_the_mean_size": 48.2, "mean_absolute_difference_in_changes_between_members_as_percent_of_their_mean_size": 34.4}}}, {"quantity": "the largest rise on the whole way from the reactants to the products, any desorption included, in eV", "methods_and_checks": ["Plane-wave PAW DFT on slabs in VASP 6.6.1, with no zero-point terms. A learned potential proposed the structures, r²SCAN+rVV10 converged them, and any other method is a single point on those. For five abstractions of H from silanes and germane by H or Br atoms in the gas, whose measured activation energies are 0.03 to 0.22 eV, r²SCAN+rVV10 and HSE06-D3(BJ) gave no barrier, and CCSD(T) on r²SCAN+rVV10's paths was 67% too low, so all missed our mark. These checks, and any counts of repeated searches, are from calculations in our DFT code, another code. The quickest 26 of 28 steps that were searched afresh in both codes had the same sort of outcome, though in one a search found only a part of the path. Their r²SCAN+rVV10 barriers and other energies differed by a mean 0.018 eV (under 2%), and by at most 0.05 eV but for two reaction energies (0.13 and 0.28 eV), whose searches probably found different products. The other 2 weren't compared. RPBE has no dispersion term, so can put a state that dispersion binds, as it does a large adsorbed molecule, far too high. The methods' agreement is therefore also counted without it. A value “on a cluster” is a hybrid's on the slab, corrected to the named method on a cluster that is cut from it, and so isn't independent of that hybrid's."], "members": [{"member": "4H-SiC(0001), with one H on each top Si atom; site 1; (*C)₃Si", "note": "Its own record lists a doubt.", "r²SCAN+rVV10": 0.79, "CCSD(T) on a cluster": 1.18, "HSE06-D3(BJ)": 0.99, "rev-vdW-DF2": 0.63, "RPBE": 0.9, "ωB97M-V on a cluster": 1.0}, {"member": "Ge(100)-(2×1), with one H on each dimer atom; site 1; (*Ge)₂(*GeH)Ge", "note": "Its own record lists a doubt.", "r²SCAN+rVV10": 1.22, "HSE06-D3(BJ)": 1.48, "rev-vdW-DF2": 1.06, "RPBE": 1.22, "ωB97M-V on a cluster": 1.67}, {"member": "Ge(110), with one H on each top Ge atom; site 1; (*Ge)(*GeH)₂Ge", "note": "Its own record lists a doubt.", "r²SCAN+rVV10": 1.18, "HSE06-D3(BJ)": 1.44, "rev-vdW-DF2": 1.07, "RPBE": 1.24, "ωB97M-V on a cluster": 1.59}, {"member": "Ge(111), with one H on each top Ge atom; site 1; (*Ge)₃Ge", "note": "Its own record lists a doubt.", "r²SCAN+rVV10": 1.18, "HSE06-D3(BJ)": 1.41, "rev-vdW-DF2": 1.01, "RPBE": 1.15, "ωB97M-V on a cluster": 1.58}, {"member": "Si(100)-(2×1), with one Cl on each dimer atom; site 1; (*Si)₂(*SiCl)Si", "note": "Its own record lists a doubt.", "r²SCAN+rVV10": 0.71, "HSE06-D3(BJ)": 0.95, "rev-vdW-DF2": 0.57, "RPBE": 0.85}, {"member": "Si(100)-(2×1), with one F on each dimer atom; site 1; (*Si)₂(*SiF)Si", "note": "Its own record lists a doubt.", "r²SCAN+rVV10": 0.87, "HSE06-D3(BJ)": 1.08, "rev-vdW-DF2": 0.7, "RPBE": 0.9}, {"member": "Si(100)-(2×1), with one H on each dimer atom; site 1; (*Si)₂(*SiH)Si", "note": "Its own record lists a doubt.", "r²SCAN+rVV10": 0.98, "CCSD(T) on a cluster": 1.44, "HSE06-D3(BJ)": 1.24, "rev-vdW-DF2": 0.81, "RPBE": 1.02, "ωB97M-V on a cluster": 1.3}, {"member": "Si(110), with one H on each top Si atom; site 1; (*Si)(*SiH)₂Si", "note": "Its own record lists a doubt.", "r²SCAN+rVV10": 0.93, "CCSD(T) on a cluster": 1.39, "HSE06-D3(BJ)": 1.18, "rev-vdW-DF2": 0.77, "RPBE": 1.02, "ωB97M-V on a cluster": 1.24}, {"member": "Si(111), with one H on each top Si atom; site 1; (*Si)₃Si", "note": "Its own record lists a doubt.", "r²SCAN+rVV10": 0.97, "CCSD(T) on a cluster": 1.43, "HSE06-D3(BJ)": 1.24, "rev-vdW-DF2": 0.8, "RPBE": 0.97, "ωB97M-V on a cluster": 1.29}, {"member": "Si₀.₅Ge₀.₅(100)-(2×1), with one H on each dimer atom; site 1; (*Ge)₂(*SiH)Ge", "note": "Its own record lists a doubt.", "r²SCAN+rVV10": 1.22, "HSE06-D3(BJ)": 1.46, "rev-vdW-DF2": 1.05, "RPBE": 1.19, "ωB97M-V on a cluster": 1.65}], "agreement": {"margin": 0.03, "all methods but CCSD(T) on a cluster and RPBE and ωB97M-V on a cluster": {"on_each_member's_sign": {"agree": 10, "disagree": 0}, "on_each_pair's_order": {"agree": 39, "disagree": 0, "too_close_to_tell": 6}}, "all methods": {"on_each_member's_sign": {"agree": 10, "disagree": 0}, "on_each_pair's_order": {"agree": 37, "disagree": 2, "too_close_to_tell": 6}}, "HSE06-D3(BJ) against r²SCAN+rVV10": {"on_each_member's_sign": {"agree": 10, "disagree": 0}, "on_each_pair's_order": {"agree": 41, "disagree": 0, "too_close_to_tell": 4}, "mean_difference": 0.242, "mean_absolute_difference_as_percent_of_the_mean_size": 24.1, "mean_absolute_difference_in_changes_between_members_as_percent_of_their_mean_size": 12.1}, "rev-vdW-DF2 against r²SCAN+rVV10": {"on_each_member's_sign": {"agree": 10, "disagree": 0}, "on_each_pair's_order": {"agree": 39, "disagree": 0, "too_close_to_tell": 6}, "mean_difference": -0.158, "mean_absolute_difference_as_percent_of_the_mean_size": 15.7, "mean_absolute_difference_in_changes_between_members_as_percent_of_their_mean_size": 8.5}, "RPBE against r²SCAN+rVV10": {"on_each_member's_sign": {"agree": 10, "disagree": 0}, "on_each_pair's_order": {"agree": 37, "disagree": 2, "too_close_to_tell": 6}, "mean_difference": 0.041, "mean_absolute_difference_as_percent_of_the_mean_size": 5.3, "mean_absolute_difference_in_changes_between_members_as_percent_of_their_mean_size": 31.8}, "ωB97M-V on a cluster against r²SCAN+rVV10": {"on_each_member's_sign": {"agree": 8, "disagree": 0}, "on_each_pair's_order": {"agree": 25, "disagree": 0, "too_close_to_tell": 3}, "mean_difference": 0.356, "mean_absolute_difference_as_percent_of_the_mean_size": 33.6, "mean_absolute_difference_in_changes_between_members_as_percent_of_their_mean_size": 49.7}, "CCSD(T) on a cluster against r²SCAN+rVV10": {"on_each_member's_sign": {"agree": 4, "disagree": 0}, "on_each_pair's_order": {"agree": 5, "disagree": 0, "too_close_to_tell": 1}, "mean_difference": 0.442, "mean_absolute_difference_as_percent_of_the_mean_size": 48.2, "mean_absolute_difference_in_changes_between_members_as_percent_of_their_mean_size": 34.4}}}, {"quantity": "the saddle's energy from the gas, in eV", "methods_and_checks": ["Plane-wave PAW DFT on slabs in VASP 6.6.1, with no zero-point terms. A learned potential proposed the structures, r²SCAN+rVV10 converged them, and any other method is a single point on those. For five abstractions of H from silanes and germane by H or Br atoms in the gas, whose measured activation energies are 0.03 to 0.22 eV, r²SCAN+rVV10 and HSE06-D3(BJ) gave no barrier, and CCSD(T) on r²SCAN+rVV10's paths was 67% too low, so all missed our mark. These checks, and any counts of repeated searches, are from calculations in our DFT code, another code. The quickest 26 of 28 steps that were searched afresh in both codes had the same sort of outcome, though in one a search found only a part of the path. Their r²SCAN+rVV10 barriers and other energies differed by a mean 0.018 eV (under 2%), and by at most 0.05 eV but for two reaction energies (0.13 and 0.28 eV), whose searches probably found different products. The other 2 weren't compared. RPBE has no dispersion term, so can put a state that dispersion binds, as it does a large adsorbed molecule, far too high. The methods' agreement is therefore also counted without it. A value “on a cluster” is a hybrid's on the slab, corrected to the named method on a cluster that is cut from it, and so isn't independent of that hybrid's."], "members": [{"member": "4H-SiC(0001), with one H on each top Si atom; site 1; (*C)₃Si", "note": "Its own record lists a doubt.", "r²SCAN+rVV10": 0.64, "CCSD(T) on a cluster": 1.05, "HSE06-D3(BJ)": 0.84, "rev-vdW-DF2": 0.49, "RPBE": 0.9, "ωB97M-V on a cluster": 0.87}, {"member": "Ge(100)-(2×1), with one H on each dimer atom; site 1; (*Ge)₂(*GeH)Ge", "note": "Its own record lists a doubt.", "r²SCAN+rVV10": 1.0, "HSE06-D3(BJ)": 1.28, "rev-vdW-DF2": 0.86, "RPBE": 1.22, "ωB97M-V on a cluster": 1.46}, {"member": "Ge(110), with one H on each top Ge atom; site 1; (*Ge)(*GeH)₂Ge", "note": "Its own record lists a doubt.", "r²SCAN+rVV10": 1.0, "HSE06-D3(BJ)": 1.26, "rev-vdW-DF2": 0.9, "RPBE": 1.24, "ωB97M-V on a cluster": 1.44}, {"member": "Ge(111), with one H on each top Ge atom; site 1; (*Ge)₃Ge", "note": "Its own record lists a doubt.", "r²SCAN+rVV10": 1.02, "HSE06-D3(BJ)": 1.29, "rev-vdW-DF2": 0.88, "RPBE": 1.15, "ωB97M-V on a cluster": 1.47}, {"member": "Si(100)-(2×1), with one Cl on each dimer atom; site 1; (*Si)₂(*SiCl)Si", "note": "Its own record lists a doubt.", "r²SCAN+rVV10": 0.5, "HSE06-D3(BJ)": 0.76, "rev-vdW-DF2": 0.38, "RPBE": 0.85}, {"member": "Si(100)-(2×1), with one F on each dimer atom; site 1; (*Si)₂(*SiF)Si", "note": "Its own record lists a doubt.", "r²SCAN+rVV10": 0.42, "HSE06-D3(BJ)": 0.72, "rev-vdW-DF2": 0.31, "RPBE": 0.9}, {"member": "Si(100)-(2×1), with one H on each dimer atom; site 1; (*Si)₂(*SiH)Si", "note": "Its own record lists a doubt.", "r²SCAN+rVV10": 0.77, "CCSD(T) on a cluster": 1.26, "HSE06-D3(BJ)": 1.06, "rev-vdW-DF2": 0.62, "RPBE": 1.02, "ωB97M-V on a cluster": 1.12}, {"member": "Si(110), with one H on each top Si atom; site 1; (*Si)(*SiH)₂Si", "note": "Its own record lists a doubt.", "r²SCAN+rVV10": 0.78, "CCSD(T) on a cluster": 1.26, "HSE06-D3(BJ)": 1.05, "rev-vdW-DF2": 0.63, "RPBE": 1.02, "ωB97M-V on a cluster": 1.11}, {"member": "Si(111), with one H on each top Si atom; site 1; (*Si)₃Si", "note": "Its own record lists a doubt.", "r²SCAN+rVV10": 0.79, "CCSD(T) on a cluster": 1.28, "HSE06-D3(BJ)": 1.07, "rev-vdW-DF2": 0.63, "RPBE": 0.97, "ωB97M-V on a cluster": 1.13}, {"member": "Si₀.₅Ge₀.₅(100)-(2×1), with one H on each dimer atom; site 1; (*Ge)₂(*SiH)Ge", "note": "Its own record lists a doubt.", "r²SCAN+rVV10": 1.0, "HSE06-D3(BJ)": 1.28, "rev-vdW-DF2": 0.86, "RPBE": 1.19, "ωB97M-V on a cluster": 1.46}], "agreement": {"margin": 0.03, "all methods but CCSD(T) on a cluster and RPBE and ωB97M-V on a cluster": {"on_each_member's_sign": {"agree": 10, "disagree": 0}, "on_each_pair's_order": {"agree": 36, "disagree": 0, "too_close_to_tell": 9}}, "all methods": {"on_each_member's_sign": {"agree": 10, "disagree": 0}, "on_each_pair's_order": {"agree": 34, "disagree": 1, "too_close_to_tell": 10}}, "HSE06-D3(BJ) against r²SCAN+rVV10": {"on_each_member's_sign": {"agree": 10, "disagree": 0}, "on_each_pair's_order": {"agree": 36, "disagree": 0, "too_close_to_tell": 9}, "mean_difference": 0.269, "mean_absolute_difference_as_percent_of_the_mean_size": 34.0, "mean_absolute_difference_in_changes_between_members_as_percent_of_their_mean_size": 11.0}, "rev-vdW-DF2 against r²SCAN+rVV10": {"on_each_member's_sign": {"agree": 10, "disagree": 0}, "on_each_pair's_order": {"agree": 36, "disagree": 0, "too_close_to_tell": 9}, "mean_difference": -0.136, "mean_absolute_difference_as_percent_of_the_mean_size": 17.2, "mean_absolute_difference_in_changes_between_members_as_percent_of_their_mean_size": 8.8}, "RPBE against r²SCAN+rVV10": {"on_each_member's_sign": {"agree": 10, "disagree": 0}, "on_each_pair's_order": {"agree": 34, "disagree": 1, "too_close_to_tell": 10}, "mean_difference": 0.254, "mean_absolute_difference_as_percent_of_the_mean_size": 32.1, "mean_absolute_difference_in_changes_between_members_as_percent_of_their_mean_size": 41.9}, "ωB97M-V on a cluster against r²SCAN+rVV10": {"on_each_member's_sign": {"agree": 8, "disagree": 0}, "on_each_pair's_order": {"agree": 19, "disagree": 0, "too_close_to_tell": 9}, "mean_difference": 0.382, "mean_absolute_difference_as_percent_of_the_mean_size": 43.7, "mean_absolute_difference_in_changes_between_members_as_percent_of_their_mean_size": 57.3}, "CCSD(T) on a cluster against r²SCAN+rVV10": {"on_each_member's_sign": {"agree": 4, "disagree": 0}, "on_each_pair's_order": {"agree": 3, "disagree": 0, "too_close_to_tell": 3}, "mean_difference": 0.468, "mean_absolute_difference_as_percent_of_the_mean_size": 62.8, "mean_absolute_difference_in_changes_between_members_as_percent_of_their_mean_size": 54.3}}}, {"quantity": "the adsorption energy, in eV", "methods_and_checks": ["Plane-wave PAW DFT on slabs in VASP 6.6.1, with no zero-point terms. A learned potential proposed the structures, r²SCAN+rVV10 converged them, and any other method is a single point on those. For five abstractions of H from silanes and germane by H or Br atoms in the gas, whose measured activation energies are 0.03 to 0.22 eV, r²SCAN+rVV10 and HSE06-D3(BJ) gave no barrier, and CCSD(T) on r²SCAN+rVV10's paths was 67% too low, so all missed our mark. These checks, and any counts of repeated searches, are from calculations in our DFT code, another code. The quickest 26 of 28 steps that were searched afresh in both codes had the same sort of outcome, though in one a search found only a part of the path. Their r²SCAN+rVV10 barriers and other energies differed by a mean 0.018 eV (under 2%), and by at most 0.05 eV but for two reaction energies (0.13 and 0.28 eV), whose searches probably found different products. The other 2 weren't compared. RPBE has no dispersion term, so can put a state that dispersion binds, as it does a large adsorbed molecule, far too high. The methods' agreement is therefore also counted without it. A value “on a cluster” is a hybrid's on the slab, corrected to the named method on a cluster that is cut from it, and so isn't independent of that hybrid's."], "members": [{"member": "4H-SiC(0001), with one H on each top Si atom; site 1; (*C)₃Si", "note": "Its own record lists a doubt.", "r²SCAN+rVV10": -0.15, "CCSD(T) on a cluster": -0.14, "HSE06-D3(BJ)": -0.14, "rev-vdW-DF2": -0.14, "RPBE": 0.05, "ωB97M-V on a cluster": -0.13}, {"member": "Ge(100)-(2×1), with one H on each dimer atom; site 1; (*Ge)₂(*GeH)Ge", "note": "Its own record lists a doubt.", "r²SCAN+rVV10": -0.22, "HSE06-D3(BJ)": -0.2, "rev-vdW-DF2": -0.2, "RPBE": 0.15, "ωB97M-V on a cluster": -0.21}, {"member": "Ge(110), with one H on each top Ge atom; site 1; (*Ge)(*GeH)₂Ge", "note": "Its own record lists a doubt.", "r²SCAN+rVV10": -0.18, "HSE06-D3(BJ)": -0.17, "rev-vdW-DF2": -0.18, "RPBE": 0.07, "ωB97M-V on a cluster": -0.15}, {"member": "Ge(111), with one H on each top Ge atom; site 1; (*Ge)₃Ge", "note": "Its own record lists a doubt.", "r²SCAN+rVV10": -0.15, "HSE06-D3(BJ)": -0.12, "rev-vdW-DF2": -0.13, "RPBE": 0.15, "ωB97M-V on a cluster": -0.12}, {"member": "Si(100)-(2×1), with one Cl on each dimer atom; site 1; (*Si)₂(*SiCl)Si", "note": "Its own record lists a doubt.", "r²SCAN+rVV10": -0.21, "CCSD(T) on a cluster": -0.17, "HSE06-D3(BJ)": -0.19, "rev-vdW-DF2": -0.19, "RPBE": 0.09, "ωB97M-V on a cluster": -0.18}, {"member": "Si(100)-(2×1), with one F on each dimer atom; site 1; (*Si)₂(*SiF)Si", "note": "Its own record lists a doubt.", "r²SCAN+rVV10": -0.46, "CCSD(T) on a cluster": -0.36, "HSE06-D3(BJ)": -0.36, "rev-vdW-DF2": -0.39, "RPBE": 0.09, "ωB97M-V on a cluster": -0.37}, {"member": "Si(100)-(2×1), with one H on each dimer atom; site 1; (*Si)₂(*SiH)Si", "note": "Its own record lists a doubt.", "r²SCAN+rVV10": -0.2, "CCSD(T) on a cluster": -0.17, "HSE06-D3(BJ)": -0.18, "rev-vdW-DF2": -0.18, "RPBE": 0.12, "ωB97M-V on a cluster": -0.18}, {"member": "Si(110), with one H on each top Si atom; site 1; (*Si)(*SiH)₂Si", "note": "Its own record lists a doubt.", "r²SCAN+rVV10": -0.16, "CCSD(T) on a cluster": -0.13, "HSE06-D3(BJ)": -0.13, "rev-vdW-DF2": -0.14, "RPBE": 0.09, "ωB97M-V on a cluster": -0.13}, {"member": "Si(111), with one H on each top Si atom; site 1; (*Si)₃Si", "note": "Its own record lists a doubt.", "r²SCAN+rVV10": -0.17, "CCSD(T) on a cluster": -0.15, "HSE06-D3(BJ)": -0.17, "rev-vdW-DF2": -0.17, "RPBE": 0.09, "ωB97M-V on a cluster": -0.16}, {"member": "Si₀.₅Ge₀.₅(100)-(2×1), with one H on each dimer atom; site 1; (*Ge)₂(*SiH)Ge", "note": "Its own record lists a doubt.", "r²SCAN+rVV10": -0.22, "CCSD(T) on a cluster": -0.17, "HSE06-D3(BJ)": -0.18, "rev-vdW-DF2": -0.19, "RPBE": 0.17, "ωB97M-V on a cluster": -0.19}], "agreement": {"margin": 0.03, "all methods but CCSD(T) on a cluster and RPBE and ωB97M-V on a cluster": {"on_each_member's_sign": {"agree": 10, "disagree": 0}, "on_each_pair's_order": {"agree": 21, "disagree": 0, "too_close_to_tell": 24}}, "all methods": {"on_each_member's_sign": {"agree": 0, "disagree": 10}, "on_each_pair's_order": {"agree": 4, "disagree": 11, "too_close_to_tell": 30}}, "HSE06-D3(BJ) against r²SCAN+rVV10": {"on_each_member's_sign": {"agree": 10, "disagree": 0}, "on_each_pair's_order": {"agree": 21, "disagree": 0, "too_close_to_tell": 24}, "mean_difference": 0.028, "mean_absolute_difference_as_percent_of_the_mean_size": 13.2, "mean_absolute_difference_in_changes_between_members_as_percent_of_their_mean_size": 33.3}, "rev-vdW-DF2 against r²SCAN+rVV10": {"on_each_member's_sign": {"agree": 10, "disagree": 0}, "on_each_pair's_order": {"agree": 21, "disagree": 0, "too_close_to_tell": 24}, "mean_difference": 0.021, "mean_absolute_difference_as_percent_of_the_mean_size": 9.9, "mean_absolute_difference_in_changes_between_members_as_percent_of_their_mean_size": 23.9}, "RPBE against r²SCAN+rVV10": {"on_each_member's_sign": {"agree": 0, "disagree": 10}, "on_each_pair's_order": {"agree": 4, "disagree": 11, "too_close_to_tell": 30}, "mean_difference": 0.319, "mean_absolute_difference_as_percent_of_the_mean_size": 150.5, "mean_absolute_difference_in_changes_between_members_as_percent_of_their_mean_size": 132.0}, "ωB97M-V on a cluster against r²SCAN+rVV10": {"on_each_member's_sign": {"agree": 10, "disagree": 0}, "on_each_pair's_order": {"agree": 24, "disagree": 0, "too_close_to_tell": 21}, "mean_difference": 0.03, "mean_absolute_difference_as_percent_of_the_mean_size": 14.2, "mean_absolute_difference_in_changes_between_members_as_percent_of_their_mean_size": 25.3}, "CCSD(T) on a cluster against r²SCAN+rVV10": {"on_each_member's_sign": {"agree": 7, "disagree": 0}, "on_each_pair's_order": {"agree": 9, "disagree": 0, "too_close_to_tell": 12}, "mean_difference": 0.04, "mean_absolute_difference_as_percent_of_the_mean_size": 17.8, "mean_absolute_difference_in_changes_between_members_as_percent_of_their_mean_size": 31.2}}}, {"quantity": "the reaction energy, in eV", "methods_and_checks": ["Plane-wave PAW DFT on slabs in VASP 6.6.1, with no zero-point terms. A learned potential proposed the structures, r²SCAN+rVV10 converged them, and any other method is a single point on those. For five abstractions of H from silanes and germane by H or Br atoms in the gas, whose measured activation energies are 0.03 to 0.22 eV, r²SCAN+rVV10 and HSE06-D3(BJ) gave no barrier, and CCSD(T) on r²SCAN+rVV10's paths was 67% too low, so all missed our mark. These checks, and any counts of repeated searches, are from calculations in our DFT code, another code. The quickest 26 of 28 steps that were searched afresh in both codes had the same sort of outcome, though in one a search found only a part of the path. Their r²SCAN+rVV10 barriers and other energies differed by a mean 0.018 eV (under 2%), and by at most 0.05 eV but for two reaction energies (0.13 and 0.28 eV), whose searches probably found different products. The other 2 weren't compared. RPBE has no dispersion term, so can put a state that dispersion binds, as it does a large adsorbed molecule, far too high. The methods' agreement is therefore also counted without it. A value “on a cluster” is a hybrid's on the slab, corrected to the named method on a cluster that is cut from it, and so isn't independent of that hybrid's."], "members": [{"member": "4H-SiC(0001), with one H on each top Si atom; site 1; (*C)₃Si", "note": "Its own record lists a doubt.", "r²SCAN+rVV10": -1.49, "CCSD(T) on a cluster": -1.54, "HSE06-D3(BJ)": -1.36, "rev-vdW-DF2": -1.24, "RPBE": -1.14, "ωB97M-V on a cluster": -1.56}, {"member": "Ge(100)-(2×1), with one H on each dimer atom; site 1; (*Ge)₂(*GeH)Ge", "note": "Its own record lists a doubt.", "r²SCAN+rVV10": 0.3, "HSE06-D3(BJ)": 0.44, "rev-vdW-DF2": 0.48, "RPBE": 0.44, "ωB97M-V on a cluster": 0.42}, {"member": "Ge(110), with one H on each top Ge atom; site 1; (*Ge)(*GeH)₂Ge", "note": "Its own record lists a doubt.", "r²SCAN+rVV10": 0.27, "HSE06-D3(BJ)": 0.41, "rev-vdW-DF2": 0.46, "RPBE": 0.44, "ωB97M-V on a cluster": 0.38}, {"member": "Ge(111), with one H on each top Ge atom; site 1; (*Ge)₃Ge", "note": "Its own record lists a doubt.", "r²SCAN+rVV10": 0.26, "HSE06-D3(BJ)": 0.41, "rev-vdW-DF2": 0.45, "RPBE": 0.42, "ωB97M-V on a cluster": 0.39}, {"member": "Si(100)-(2×1), with one Cl on each dimer atom; site 1; (*Si)₂(*SiCl)Si", "note": "Its own record lists a doubt.", "r²SCAN+rVV10": -0.61, "CCSD(T) on a cluster": -0.54, "HSE06-D3(BJ)": -0.41, "rev-vdW-DF2": -0.43, "RPBE": -0.42, "ωB97M-V on a cluster": -0.54}, {"member": "Si(100)-(2×1), with one F on each dimer atom; site 1; (*Si)₂(*SiF)Si", "note": "Its own record lists a doubt.", "r²SCAN+rVV10": -0.56, "CCSD(T) on a cluster": -0.51, "HSE06-D3(BJ)": -0.37, "rev-vdW-DF2": -0.38, "RPBE": -0.39, "ωB97M-V on a cluster": -0.51}, {"member": "Si(100)-(2×1), with one H on each dimer atom; site 1; (*Si)₂(*SiH)Si", "note": "Its own record lists a doubt.", "r²SCAN+rVV10": -0.67, "CCSD(T) on a cluster": -0.61, "HSE06-D3(BJ)": -0.48, "rev-vdW-DF2": -0.49, "RPBE": -0.5, "ωB97M-V on a cluster": -0.62}, {"member": "Si(110), with one H on each top Si atom; site 1; (*Si)(*SiH)₂Si", "note": "Its own record lists a doubt.", "r²SCAN+rVV10": -0.66, "CCSD(T) on a cluster": -0.6, "HSE06-D3(BJ)": -0.47, "rev-vdW-DF2": -0.49, "RPBE": -0.46, "ωB97M-V on a cluster": -0.6}, {"member": "Si(111), with one H on each top Si atom; site 1; (*Si)₃Si", "note": "Its own record lists a doubt.", "r²SCAN+rVV10": -0.67, "CCSD(T) on a cluster": -0.6, "HSE06-D3(BJ)": -0.47, "rev-vdW-DF2": -0.5, "RPBE": -0.49, "ωB97M-V on a cluster": -0.61}, {"member": "Si₀.₅Ge₀.₅(100)-(2×1), with one H on each dimer atom; site 1; (*Ge)₂(*SiH)Ge", "note": "Its own record lists a doubt.", "r²SCAN+rVV10": 0.29, "CCSD(T) on a cluster": 0.4, "HSE06-D3(BJ)": 0.44, "rev-vdW-DF2": 0.45, "RPBE": 0.42, "ωB97M-V on a cluster": 0.42}], "agreement": {"margin": 0.03, "all methods but CCSD(T) on a cluster and RPBE and ωB97M-V on a cluster": {"on_each_member's_sign": {"agree": 10, "disagree": 0}, "on_each_pair's_order": {"agree": 36, "disagree": 0, "too_close_to_tell": 9}}, "all methods": {"on_each_member's_sign": {"agree": 10, "disagree": 0}, "on_each_pair's_order": {"agree": 35, "disagree": 0, "too_close_to_tell": 10}}, "HSE06-D3(BJ) against r²SCAN+rVV10": {"on_each_member's_sign": {"agree": 10, "disagree": 0}, "on_each_pair's_order": {"agree": 36, "disagree": 0, "too_close_to_tell": 9}, "mean_difference": 0.168, "mean_absolute_difference_as_percent_of_the_mean_size": 29.1, "mean_absolute_difference_in_changes_between_members_as_percent_of_their_mean_size": 4.8}, "rev-vdW-DF2 against r²SCAN+rVV10": {"on_each_member's_sign": {"agree": 10, "disagree": 0}, "on_each_pair's_order": {"agree": 36, "disagree": 0, "too_close_to_tell": 9}, "mean_difference": 0.185, "mean_absolute_difference_as_percent_of_the_mean_size": 32.0, "mean_absolute_difference_in_changes_between_members_as_percent_of_their_mean_size": 3.5}, "RPBE against r²SCAN+rVV10": {"on_each_member's_sign": {"agree": 10, "disagree": 0}, "on_each_pair's_order": {"agree": 35, "disagree": 0, "too_close_to_tell": 10}, "mean_difference": 0.186, "mean_absolute_difference_as_percent_of_the_mean_size": 32.2, "mean_absolute_difference_in_changes_between_members_as_percent_of_their_mean_size": 8.5}, "ωB97M-V on a cluster against r²SCAN+rVV10": {"on_each_member's_sign": {"agree": 10, "disagree": 0}, "on_each_pair's_order": {"agree": 35, "disagree": 0, "too_close_to_tell": 10}, "mean_difference": 0.071, "mean_absolute_difference_as_percent_of_the_mean_size": 14.7, "mean_absolute_difference_in_changes_between_members_as_percent_of_their_mean_size": 9.5}, "CCSD(T) on a cluster against r²SCAN+rVV10": {"on_each_member's_sign": {"agree": 7, "disagree": 0}, "on_each_pair's_order": {"agree": 17, "disagree": 0, "too_close_to_tell": 4}, "mean_difference": 0.0529, "mean_absolute_difference_as_percent_of_the_mean_size": 9.5, "mean_absolute_difference_in_changes_between_members_as_percent_of_their_mean_size": 9.4}}}]}